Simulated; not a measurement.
{"step": "AlI3* + CuCl* → AlClI3* + Cu*", "face": "η₂-CuAl(001)", "about": "Part of a network of reactions for the thermal atomic layer deposition of CuAl on itself. The slab was cut from the crystal at rev-vdW-DF2's lattice (a = 12.064, b = 4.085, c = 6.914 Å), and is 11.3 Å thick, with its lowest 70% of atoms held and Al and Cu outermost. That cell is monoclinic, with β = 124.9°. In rev-vdW-DF2 it had the lowest surface energy of 43 endings of 6 low-index faces that aren't polar, each in its smallest cell, at chemical potentials midway between those of the film's equilibria with its two neighbouring solids. In rev-vdW-DF2's tests of this slab with Cl, CO and an adatom, a finer k-mesh than the energies' moved an energy of adsorption by up to 0.02 eV (1.6%), a wider cell (where the site was the same) by 0.01 eV (1.1%), and more held layers by 0.05 eV (3.6%), where the percentages are of those energies' mean size. The film is taken to be this form of the crystal, though it may grow in another, or be amorphous.", "method": "Plane-wave PAW DFT in our DFT code. rev-vdW-DF2 made the structures and vibrations, from starts that learned potentials proposed, and r²SCAN+rVV10, optB88-vdW and RPBE are single points on those structures. optB88-vdW is close kin to rev-vdW-DF2, so their agreement shows little, and RPBE has no dispersion, so it binds large fragments too weakly. A star marks what is adsorbed. Each fragment is alone in its cell on a clean face, where a film that grows is crowded and rough. Energies are electronic, with no zero-point energy unless they say so. The slab is Al60Cu55, with its lowest 80 atoms held, in a cell of 1.23 nm² by 27.5 Å, with a dipole correction. Its k-mesh is 2×2 shifted for structures and 3×3 shifted for energies, which are extrapolated from a Gaussian smearing of 0.2 eV. Each energy had a search for lower electronic states. rev-vdW-DF2's also tested for a magnet, and the other methods have spin only where it found one. Wavenumbers are with the slab held still, so by the reduced mass the stretch of a bond to one of its atoms is too low, by up to about half where that atom is much the lighter. Reactants and products are each at their lowest found, and apart, from runs that aren't among those timed here. For a metal complex that any cycle doses, a whole silane, H2, O2, O3 and N2O, that is only among the forms in which it lands from the gas. Atoms count as bonded within 1.22 times the sum of their covalent radii plus 0.1 Å, and hollows of different stacking aren't told apart.", "search": "The learned potential PET-MAD began 18 scans and 40 guesses with the bonds half made, and refined the lowest, which it also tried at 24 other places. Another learned potential climbed from 32 copies of the lowest tops. DFT tried 2 of the lowest paths, and a lower one may exist. Moves between sites and conformers are taken to be faster than the step. One calculator jumped between all these structures, which is the likely cause of any warning on its trajectory's energy.", "known_errors": ["Against 15 barriers of small molecules on Ru, Rh, Ir and NiAl, derived from measurements (three are those of functionals that match molecular beams, one of them RPBE), the mean absolute error was 0.41 eV (46% of the mean size) in rev-vdW-DF2, 0.50 (55%) in r²SCAN+rVV10, 0.35 (39%) in optB88-vdW and 0.16 (18%) in RPBE. On average rev-vdW-DF2 put the 7 from the gas 0.56 eV (77%) too low, the 5 splittings on the surface 0.29 eV (31%) too low and the 3 recombinations 0.28 eV (22%) too high. In rev-vdW-DF2, 29 differences between them of over 0.2 eV (0.87 on average) were 58% off, and 86% had the right sign. So rev-vdW-DF2 missed our pass mark (0.2 eV and 25%, with differences under 50% off and 85% right in sign). RPBE met it. Trends between faces are barely tested. No measured case had a halogen, a precursor or a large ligand, or was on Mo or a silicide.", "In all 26 whole reactions that were checked against tabulated enthalpies (of metal halides, carbonyls and RuO₄), all four methods put the way from the gaseous precursor to the film too far uphill, by a mean 1.6 to 1.9 eV a molecule (47% to 57% of the mean size). Their spread doesn't show this error, and how it's shared among the steps is unknown.", "A random 162 steps were searched again on PET-MAD alone, about three times as hard and from another seed. In rev-vdW-DF2 its top was over 0.1 eV lower (about 14% of a typical barrier) in 24, and that much higher in 11. Only 10 of the lower ones were converged saddles that lead to the products, and those were at most 0.5 eV lower.", "As a test of the program alone, VASP made r²SCAN+rVV10 single points on the same structures for 1099 steps of smaller fragments without spin. Its barriers differed from our DFT code's by a mean 0.004 eV (0.6% of their mean size), and by at most 0.03."], "outcome": "The top is a saddle that was converged on DFT's forces, with a negative curvature along its mode. DFT relaxations from its two sides gave the structures before and after it. Those could stop at 0.05 eV/Å, so either may be a shelf and no true minimum.", "top_above_the_reactants_eV": {"rev-vdW-DF2": 0.33, "r²SCAN+rVV10": 0.31, "optB88-vdW": 0.35, "RPBE": 0.43, "range": "0.12 eV, 34% of their mean size (0.04 eV without RPBE)"}, "reaction_energy_eV": {"rev-vdW-DF2": 0.26, "r²SCAN+rVV10": 0.49, "optB88-vdW": 0.22, "RPBE": 0.48, "range": "0.27 eV, 74% of their mean size (0.27 eV without RPBE)", "signs": "agree"}, "rates": {"about": "By transition-state theory, at kT/h over the highest in free energy of the top and the two sides, with no tunnelling, diffusion or count of equivalent paths. Where two fragments meet, a constant is per site, and is to be multiplied by both coverages. The adsorbate's atoms vibrate harmonically on a rigid slab, with imaginary modes and those under 50 cm⁻¹ raised to that, which understates the entropy of what is loosely bound.", "°C": [200, 300, 400], "forward": {"rev-vdW-DF2_zero_point_change_to_the_top_eV": -0.01, "rev-vdW-DF2_prefactor_over_the_top_at_300_°C_per_s": "3.9e+12", "log10_rate_constant_per_s": {"rev-vdW-DF2": [9.2, 9.8, 10.2], "r²SCAN+rVV10": [8.0, 8.9, 9.6], "optB88-vdW": [9.0, 9.7, 10.1], "RPBE": [8.0, 8.9, 9.5], "range": [1.2, 0.9, 0.7], "range_without_RPBE": [1.2, 0.9, 0.6]}}, "backward": {"rev-vdW-DF2_zero_point_change_to_the_top_eV": 0.0, "rev-vdW-DF2_prefactor_over_the_top_at_300_°C_per_s": "3.6e+12", "log10_rate_constant_per_s": {"rev-vdW-DF2": [11.8, 11.9, 12.0], "r²SCAN+rVV10": [13.0, 13.1, 13.1], "optB88-vdW": [11.2, 11.5, 11.6], "RPBE": [13.0, 13.0, 12.9], "range": [1.8, 1.6, 1.5], "range_without_RPBE": [1.8, 1.6, 1.5]}}}, "in_rev-vdW-DF2": {"apart": {"AlI3*": "Al to 1 Cu; I to 1 Al (×2)", "CuCl*": "Cu to 3 Al and 2 Cu; Cl to 1 Al", "AlClI3*": "Al to 2 Al and 1 Cu; Cl to 1 Al; I to 1 Al (×3)", "Cu*": "Cu to 3 Al and 2 Cu"}, "along_the_path": {"before": {"eV_against_the_top_on_the_structures_mesh": -0.11, "parting_Cu5–Cl6_Å": 2.45, "forming_Al1–Cl6_Å": 4.05, "bonded": "Al to 2 Al and 1 Cu; I to 1 Al (×2); Cu to 3 Al and 2 Cu; Cl to 1 Al"}, "top": {"eV_against_the_top_on_the_structures_mesh": 0.0, "parting_Cu5–Cl6_Å": 3.15, "forming_Al1–Cl6_Å": 3.69, "bonded": "Al to 1 Al and 1 Cu; I to 1 Al (×2); Cu to 3 Al and 2 Cu; Cl to 1 Al"}, "after": {"eV_against_the_top_on_the_structures_mesh": -0.42, "parting_Cu5–Cl6_Å": 4.37, "forming_Al1–Cl6_Å": 2.43, "bonded": "Al to 2 Al and 1 Cu; I to 1 Al (×3); Cu to 3 Al and 2 Cu; Cl to 1 Al"}}, "at_the_top": {"bonds_to_the_slab_Å": {"Al1–Cu(s)": [2.35], "Al1–Al(s)": [3.16], "I2–Al(s)": [3.07], "I4–Al(s)": [2.75], "Cu5–Cu(s)": [2.45, 2.56], "Cu5–Al(s)": [2.48, 2.62, 2.66], "Cl6–Al(s)": [2.24]}, "own_bonds_Å": {"Al1–I2": 2.85, "Al1–I3": 2.53, "Al1–I4": 2.77, "I2–Cu5": 2.57}, "bader_charge_e": -1.37, "bader_charges_e": {"Al1": 1.67, "I2": -0.5, "I3": -0.69, "I4": -0.72, "Cu5": -0.31, "Cl6": -0.81}, "work_function_eV": {"clean": 4.09, "with_it": 4.79}, "d_band_centre_of_the_bonded_atoms_when_clean_eV": -3.54, "largest_move_of_a_slab_atom_Å": 0.29, "wavenumbers_cm-1": "27i 21 25 33 44 54 61 69 81 92 95 106 107 176 199 227 253 364", "structure_Å": "Al1 0.00 0.00 2.30; I2 -2.71 -0.52 3.01; I3 1.50 -0.91 4.12; I4 -0.18 2.72 2.79; Cu5 -3.48 -2.22 1.25; Cl6 -0.79 -3.60 2.13; Cu(s) 0.27 -0.12 -0.03; Al(s) -0.73 2.19 0.15; Al(s) -2.18 -0.28 -0.01; Cu(s) -3.38 -2.38 -1.19; Cu(s) -4.49 -4.24 0.04; Al(s) -1.91 -4.06 0.24; Al(s) -5.64 -2.00 0.05"}}, "notes": ["In r²SCAN+rVV10, RPBE the top lies below the reactants or the products, so the barrier is only the rise to the higher of those."], "run_times": ["a search for a fragment's poses with the learned potential PET-MAD (119 atoms): 907 s on 16 vCPUs (AMD EPYC).", "a search for a step's saddles with the learned potential PET-MAD (121 atoms): 2,354 s on 16 vCPUs (AMD EPYC).", "rev-vdW-DF2 search for a saddle and its ends in our DFT code, with the learned potential PET-MAD choosing the steps, 2 runs (121 atoms): 364 to 1,219 s each on 16 vCPUs (AMD EPYC).", "rev-vdW-DF2 relaxation of a slab in our DFT code (115 atoms): 109 s on 16 vCPUs (Intel Xeon).", "rev-vdW-DF2 single point on a slab in our DFT code, with a search for lower electronic states, 3 runs (115 to 121 atoms): 61 to 1,402 s each on 16 vCPUs (Intel Xeon).", "r²SCAN+rVV10 single point on a slab in our DFT code, with a search for lower electronic states, 2 runs (115 to 121 atoms): 171 to 239 s each on 16 vCPUs (AMD EPYC).", "optB88-vdW single point on a slab in our DFT code, with a search for lower electronic states, 2 runs (115 to 121 atoms): 88 to 266 s each on 16 vCPUs (Intel Xeon).", "RPBE single point on a slab in our DFT code, with a search for lower electronic states, 2 runs (115 to 121 atoms): 43 to 92 s each on 16 vCPUs (AMD EPYC, Intel Xeon).", "searches for saddles and their ends with a learned potential, and not DFT (121 atoms): 19 s on one shared H100.", "rev-vdW-DF2 force constants of an adsorbate by finite differences in our DFT code (121 atoms): 1,289 s on 16 vCPUs (AMD EPYC)."]}